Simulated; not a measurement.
{"film": "amorphous InGaZnO₄ (cooled at 3 K/ps)", "defect": "one added H", "series": "Added H atoms in amorphous InGaZnO₄ (cooled at 3 K/ps), from site to site", "method": "Plane-wave PAW DFT in our DFT code, at the one k-point (¼, ¼, ¼) and at the film's own fixed lattice. r²SCAN found the structures, with the middle of a smooth cutoff at 330 eV in the searches and then at 540 eV. HSE06, DD-PBE0 and HISS are single points at those structures, at 510 eV. DD-PBE0 has 1/ε∞ = 0.275 of exact exchange, by the film's calculated ε∞, and HISS is a double range-separated hybrid. An even number of electrons was relaxed without spin, and then tested for a lower magnetic state in r²SCAN, but in the hybrids only at saddles with a narrow gap. \"HSE06, relaxed\" is no single point, but has each structure converged again in HSE06. At each charge DFT relaxed starting structures about the site, and for a full shell that stayed there a learned potential proposed more. The lowest form at the site was taken, which needn't be the lowest in the cell. Where hops were searched, it then settled, step by step, into any lower minimum that it reaches with its electrons kept, either over less than 0.2 eV or, if that minimum is no hop away, by a way no higher than its lowest hop. Values are for the settled form unless they say otherwise. H was searched throughout one sphere, of radius 3.5 Å about an O, so its forms lie at different places. At +1 it's a hydroxyl. At −1 it was searched as H⁻ on metal, and separately as a hydroxyl beside two electrons that metals trap within 4.2 Å of the H, and a level takes the lower of those in each method unless it says otherwise. That second search mostly began by drawing two metals together as the O between them made way. It had no learned potential, hops or settling, so how fast its form arises is unknown, and charge 0 wasn't started from it. A hop moves an O or H by over 1.5 Å to another site, or changes what an H is bonded to. It keeps any trapped electrons at every minimum and saddle on its way, and in r²SCAN has a barrier back of at least 0.15 eV. Its barrier is r²SCAN's highest saddle over the start, with no zero-point energy or correction for images. Where it has several, those within 0.1 eV of that one were tested too, and some lower ones, as where its prefactor is large. Its rate adds the waiting time over any of them that lengthens the wait by a quarter or more in some method. An untested one may still be the slowest. A rate is along that one way, and counts no time in any minimum but the start. A hop's end may fall further. A single hop may be undone, so these aren't the activation energies of diffusion. Climbing-image nudged elastic bands (NEBs) ran towards the likeliest neighbouring minima. A saddle was sought at each hump, and any that converged was relaxed down both sides, until saddles, or NEBs with no hump, joined the two ends, or a few rounds had run. The lowest hops found are given, with each sort of end in turn. Rates are from harmonic transition-state theory with quantum modes and no thermal expansion, times Skodje and Truhlar's tunnelling factor for a parabolic barrier. A prefactor is one saddle's rate divided by exp(−barrier/kT), so it includes the zero-point energy, which the barrier leaves out. Every method's rate has r²SCAN's prefactor, in which any other mode within 15 cm⁻¹ of zero counts as 15. The modes are the whole cell's, at the lower cutoff. Structures and charges are r²SCAN's. In, Ga and Zn count as bonded to O within 2.65, 2.35 and 2.5 Å, and to H within 2.45, 2.2 and 2.25. A bond to O is broken or made if it passes that by 0.15 Å on both sides. Coordinates are in Å from the O, the vacant site, the H or the middle of two H.", "film's_making": "The film is modelled by 8 cubic, periodic and stoichiometric cells of 168 atoms, with no surface and no hydrogen of their own. A learned potential cooled each from a melt, at 3 K/ps from 1,900 to 700 K, at no pressure. r²SCAN relaxed the cells to zero pressure, though a cube keeps a shear stress of about 1 GPa, and aged them: it put a vacancy (neutral, and +2) or a proton at each O, or a hydride beside each metal atom, relaxed, undid that and relaxed again, and kept any form that was over 0.04 eV lower with no O–O or metal–metal bond. A wider search can still find lower ones. A sputtered or ALD film isn't made so, and its structure may differ.", "known_errors": "At 34 sites r²SCAN's search was repeated with twice the effort and another seed. Of their 50 lowest barriers, 37 stayed within 0.05 eV. The rest moved by a median of 24%, and three several-fold, mostly as the defect began in another form. At the full cutoff and with opposite finite differences, 12 hops' r²SCAN prefactors moved by 0.08 of a decade (root mean square; 20%), but the harmonic approximation itself wasn't tested. Converged again in cells eight times as large, in r²SCAN at the lower cutoff, 61 barriers moved by 0.10 eV (root mean square; 12% of their mean), and most where the defect rearranges the film widely. Nine more had saddles whose filled level lay over r²SCAN's conduction edge or within 0.3 eV of it, and at least four of those ionised. Even with their electrons kept at the defect, the nine fell by 25% on average (17% in HSE06 at those structures), and two by over 75%. At the same structures, 31 r²SCAN barriers differed in VASP by 0.05 eV (root mean square; 6%). Against the RPA at the same structures, 36 barriers of defects with H were on average 12% lower in r²SCAN, and 7 to 8% in HSE06 and DD-PBE0, while HISS's scattered by 12%. For 24 of bare vacancies, the root mean square difference was 5% in HSE06 and DD-PBE0, 10% in r²SCAN and 14% in HISS. ", "lab_check": "We found no measurement of single hops in a film, or of H⁻'s, so only H⁺'s long-range diffusion was tested. For H⁺ in crystalline In₂O₃, HSE06's diffusivity at 450 °C was 6 times the measured one, within our bar of 30 times, but its activation energy was 44% (0.21 eV) too high, which misses our bar of 25%. In amorphous InGaZnO₄, HSE06's diffusivity (a geometric mean of eight cells) was off from four measured ones by a factor of 12 (from the logarithms' root mean square), within the bar of 30, being about 12 times too low at 100 °C and 19 times too high at 400. Its activation energy was 54% (0.44 eV) over the slope through those four, which misses the bar of 25%, and the other methods' were 46 to 68% over. The search was widened after the first comparison, in which HSE06 had a factor of 14 and 61%. The four are from one study, by way of a later paper's figure, of films rich in H whose ratio we took to be 1:1:1, and don't lie on one line: deuterium's slope up to 200 °C is 0.89 eV, and H's from 300 °C is 1.29. In crystalline ZnO, where we set no bar as measured slopes disagree, HSE06's diffusivity at 300 °C was about 85 times two measured ones, which traps may lower. Models of films' anneals and transistors' drift that were built on like calculations have missed their tests against measurements.", "cell": {"atoms": "In24 Ga24 Zn24 O96", "side_Å": 12.95, "film's_density_g/cm³": 5.88}, "site": "cell 2, site 106, an O that was chosen at random, apart from its cell's others", "charges": [{"charge": "+1", "start": {"hydrogen_is": "a hydroxyl", "hydrogen": [{"nearest_O_Å": 0.983, "next_O_Å": 1.77, "between_those_O_Å": 2.72, "nearest_O's_metals": "Zn at 1.96 Å (4 O), In at 2.17 Å (6 O)", "Bader_charge_e": 0.59}]}, "search": "17 relaxations at neighbouring places, 54 NEBs and 73 saddles", "hops": [{"hop": "the proton moves to another O", "saddles_on_the_way": 4, "at_the_highest": "a rearrangement on the way", "H_moves_Å": [3.36], "film's_change": {"furthest_move": "Zn by 1.83 Å", "move_over_0.5_Å": "6 Zn, 3 O, 1 In and 2 Ga", "bonds_broken": "1 In–O, 1 Ga–O and 4 Zn–O", "bonds_made": "1 In–O, 2 Ga–O and 3 Zn–O"}, "saddle": {"its_unstable_mode_moves_most": "Zn", "hydrogen": [{"nearest_O_Å": 0.972, "next_O_Å": 2.01, "between_those_O_Å": 2.93, "nearest_O's_metals": "Ga at 2.00 Å (5 O), Zn at 2.03 Å (5 O), Zn at 2.14 Å (4 O)", "Bader_charge_e": 0.57}], "moving_O's_metals": "Ga at 1.93 Å (5 O), Zn at 2.01 Å (4 O), Zn at 2.03 Å (4 O), In at 2.25 Å (7 O)", "atoms_within_3.5_Å_of_the_moving_O_xyz": "O 0.00 0.00 0.00; Ga -0.91 1.50 -0.81; Zn -0.74 -1.67 0.83; Zn 0.12 -1.01 -1.76; In 0.90 0.96 1.83; O -1.61 -0.16 -2.07; O 0.20 2.64 0.36; O -0.05 -1.40 2.54; O 2.33 -1.79 0.52; O 2.65 1.46 0.48; O -2.49 1.79 -0.01; O -0.16 -2.92 -1.19; Zn -2.88 -1.12 -0.96; In 3.36 -0.32 -0.42; O -0.76 1.15 3.12", "imaginary_wavenumber_cm⁻¹": 47}, "end": {"hydrogen_is": "a hydroxyl", "hydrogen": [{"nearest_O_Å": 0.993, "next_O_Å": 1.79, "between_those_O_Å": 2.75, "nearest_O's_metals": "Ga at 1.96 Å (5 O), Zn at 2.06 Å (5 O), Zn at 2.17 Å (4 O)", "Bader_charge_e": 0.61}]}, "end_over_the_start_eV": {"r²SCAN": 0.51, "HSE06": 0.47, "DD-PBE0": 0.47, "HISS": 0.47, "HSE06, relaxed": 0.46}, "barrier_eV": {"r²SCAN": 0.7, "HSE06": 0.67, "DD-PBE0": 0.67, "HISS": 0.66, "HSE06, relaxed": 0.67}, "barrier's_range_across_methods": {"eV": 0.04, "percent_of_their_mean": 6}, "zero-point_change_eV": -0.01, "other_saddles_that_slow_it": [{"over_r²SCAN's_highest_eV": {"r²SCAN": -0.08, "HSE06": -0.07, "DD-PBE0": -0.08, "HISS": -0.14}, "imaginary_wavenumber_cm⁻¹": 92, "zero-point_change_eV": 0.0, "prefactor_THz": {"100 °C": 1.2, "250 °C": 1.3, "400 °C": 1.3}}], "rates": {"100 °C": {"prefactor_THz": 1.3, "log10_of_the_rate_per_second": {"r²SCAN": 2.6, "HSE06": 3.0, "DD-PBE0": 3.0, "HISS": 3.2, "HSE06, relaxed": 3.0}, "range_in_decades": 0.6, "H's_rate_over_D's": 1.0}, "250 °C": {"prefactor_THz": 1.3, "log10_of_the_rate_per_second": {"r²SCAN": 5.3, "HSE06": 5.6, "DD-PBE0": 5.6, "HISS": 5.7, "HSE06, relaxed": 5.5}, "range_in_decades": 0.4, "H's_rate_over_D's": 1.0}, "400 °C": {"prefactor_THz": 1.3, "log10_of_the_rate_per_second": {"r²SCAN": 6.8, "HSE06": 7.0, "DD-PBE0": 7.0, "HISS": 7.1, "HSE06, relaxed": 7.0}, "range_in_decades": 0.4, "H's_rate_over_D's": 1.0}}, "notes": ["Its rates, and H's over D's (in r²SCAN), count the other saddle given too, while the barrier and the prefactor beside them are those of r²SCAN's highest alone. A height over it is from single points at both saddles, as the search left them, with spin tested only at a narrow gap. Relaxed HSE06 takes HSE06's."]}, {"hop": "the proton moves to another O", "saddles_on_the_way": 1, "H_moves_Å": [1.31], "film's_change": {"furthest_move": "Zn by 0.81 Å", "move_over_0.5_Å": "1 Zn and 2 O", "bonds_broken": "1 Zn–O", "bonds_made": "1 Ga–O and 2 Zn–O"}, "saddle": {"its_unstable_mode_moves_most": "H", "hydrogen": [{"nearest_O_Å": 0.993, "next_O_Å": 1.91, "between_those_O_Å": 2.68, "nearest_O's_metals": "Ga at 1.98 Å (4 O), Ga at 2.01 Å (4 O), In at 2.33 Å (6 O)", "Bader_charge_e": 0.62}], "atoms_within_3.5_Å_of_the_moving_H_xyz": "H 0.00 0.00 0.00; O 0.50 -0.10 0.85; O 0.00 -1.01 -1.62; O -0.67 1.90 -0.93; Ga 2.16 -0.67 -0.14; Ga 0.04 1.28 2.19; In -0.90 -1.67 1.86; Zn -1.89 -1.09 -1.52; In 0.48 0.82 -2.56; O 2.31 0.64 -1.36; O -2.54 -1.26 0.55; O -1.50 0.40 2.67; O 2.10 -2.46 0.06; Ga -2.56 1.88 -1.00; O 0.15 2.99 1.57; Ga 0.18 3.41 -0.24", "imaginary_wavenumber_cm⁻¹": 133}, "end": {"hydrogen_is": "a hydroxyl", "hydrogen": [{"nearest_O_Å": 1.002, "next_O_Å": 1.74, "between_those_O_Å": 2.7, "nearest_O's_metals": "Ga at 2.00 Å (4 O), Ga at 2.00 Å (4 O), In at 2.38 Å (6 O)", "Bader_charge_e": 0.62}]}, "end_over_the_start_eV": {"r²SCAN": 0.69, "HSE06": 0.79, "DD-PBE0": 0.83, "HISS": 1.07, "HSE06, relaxed": 0.78}, "barrier_eV": {"r²SCAN": 0.85, "HSE06": 0.92, "DD-PBE0": 0.95, "HISS": 1.12, "HSE06, relaxed": 0.92}, "barrier's_range_across_methods": {"eV": 0.26, "percent_of_their_mean": 27}, "zero-point_change_eV": -0.08, "rates": {"100 °C": {"prefactor_THz": 190.0, "log10_of_the_rate_per_second": {"r²SCAN": 2.7, "HSE06": 1.8, "DD-PBE0": 1.4, "HISS": -0.8, "HSE06, relaxed": 1.9}, "range_in_decades": 3.5, "H's_rate_over_D's": 1.2}, "250 °C": {"prefactor_THz": 130.0, "log10_of_the_rate_per_second": {"r²SCAN": 5.9, "HSE06": 5.3, "DD-PBE0": 5.0, "HISS": 3.4, "HSE06, relaxed": 5.3}, "range_in_decades": 2.5, "H's_rate_over_D's": 1.2}, "400 °C": {"prefactor_THz": 110.0, "log10_of_the_rate_per_second": {"r²SCAN": 7.7, "HSE06": 7.2, "DD-PBE0": 6.9, "HISS": 5.7, "HSE06, relaxed": 7.2}, "range_in_decades": 2.0, "H's_rate_over_D's": 1.1}}, "notes": ["In HISS there is little or no barrier back, so the end wouldn't last."]}, {"hop": "the proton moves to another O", "saddles_on_the_way": 2, "H_moves_Å": [2.67], "film's_change": {"furthest_move": "Zn by 0.68 Å", "move_over_0.5_Å": "2 Zn", "bonds_broken": "1 Zn–O", "bonds_made": "1 In–O and 2 Zn–O"}, "saddle": {"its_unstable_mode_moves_most": "H", "hydrogen": [{"nearest_O_Å": 1.195, "next_O_Å": 1.26, "between_those_O_Å": 2.4, "nearest_O's_metals": "Zn at 1.97 Å (4 O), In at 2.06 Å (6 O), Zn at 2.14 Å (4 O)", "Bader_charge_e": 0.6}], "atoms_within_3.5_Å_of_the_moving_H_xyz": "H 0.00 0.00 0.00; O -1.03 -0.60 0.12; O 0.81 0.94 0.27; Zn -0.96 1.38 0.92; Zn 1.79 -1.24 1.31; O 1.96 -1.54 -0.61; O 0.21 -0.49 -2.51; In -1.02 -1.99 -1.39; Zn -1.46 -1.04 1.99; Ga 1.97 -0.24 -1.91; O 0.37 -1.28 2.73; In 1.49 2.77 -0.56; O -1.47 0.90 2.74; O -1.98 2.69 0.11", "imaginary_wavenumber_cm⁻¹": 997}, "end": {"hydrogen_is": "a hydroxyl", "hydrogen": [{"nearest_O_Å": 0.994, "next_O_Å": 1.75, "between_those_O_Å": 2.65, "nearest_O's_metals": "Zn at 2.01 Å (4 O), In at 2.09 Å (6 O), Zn at 2.31 Å (4 O)", "Bader_charge_e": 0.6}]}, "end_over_the_start_eV": {"r²SCAN": 0.77, "HSE06": 0.8, "DD-PBE0": 0.8, "HISS": 0.84, "HSE06, relaxed": 0.79}, "barrier_eV": {"r²SCAN": 0.93, "HSE06": 0.99, "DD-PBE0": 1.01, "HISS": 1.1, "HSE06, relaxed": 0.98}, "barrier's_range_across_methods": {"eV": 0.17, "percent_of_their_mean": 17}, "zero-point_change_eV": -0.15, "rates": {"100 °C": {"prefactor_THz": 450.0, "log10_of_the_rate_per_second": {"r²SCAN": 2.1, "HSE06": 1.3, "DD-PBE0": 1.1, "HISS": -0.2, "HSE06, relaxed": 1.4}, "range_in_decades": 2.3, "H's_rate_over_D's": 2.9}, "250 °C": {"prefactor_THz": 150.0, "log10_of_the_rate_per_second": {"r²SCAN": 5.2, "HSE06": 4.7, "DD-PBE0": 4.5, "HISS": 3.6, "HSE06, relaxed": 4.7}, "range_in_decades": 1.6, "H's_rate_over_D's": 2.3}, "400 °C": {"prefactor_THz": 88.0, "log10_of_the_rate_per_second": {"r²SCAN": 7.0, "HSE06": 6.6, "DD-PBE0": 6.4, "HISS": 5.7, "HSE06, relaxed": 6.6}, "range_in_decades": 1.3, "H's_rate_over_D's": 2.1}}}]}, {"charge": "−1", "start": {"hydrogen_is": "H on metal", "hydrogen": [{"nearest_O_Å": 2.246, "its_metals": "Zn at 1.60 Å (3 O), Ga at 1.97 Å (4 O), Zn at 2.24 Å (4 O)", "Bader_charge_e": -0.47}]}, "search": "22 relaxations at neighbouring places, 20 NEBs and 17 saddles", "ionising": "It can give electrons to the conduction band, as it becomes a hydroxyl. In r²SCAN the lowest such way found has its top 1.42 eV over the start. That is only an upper bound, and has no rate, since the band lies well over its true edge at this k-point.", "hops": [{"hop": "H moves among the metals", "saddles_on_the_way": 4, "H_moves_Å": [3.12], "film's_change": {"furthest_move": "O by 1.16 Å", "move_over_0.5_Å": "6 O, 3 Zn and 1 Ga", "bonds_broken": "2 Ga–O and 2 Zn–O", "bonds_made": "1 In–O, 1 Ga–O and 3 Zn–O"}, "saddle": {"its_unstable_mode_moves_most": "H", "hydrogen": [{"nearest_O_Å": 2.443, "its_metals": "Ga at 1.65 Å (3 O), Zn at 1.95 Å (4 O)", "Bader_charge_e": -0.44}], "atoms_within_3.5_Å_of_the_moving_H_xyz": "H 0.00 0.00 0.00; Ga -1.14 -0.50 -1.08; Zn -0.84 1.60 0.75; O -0.64 -2.33 0.32; O -2.31 0.80 -0.30; O -0.39 0.34 -2.57; O 2.03 -0.85 1.45; Ga 0.74 -2.09 1.61; O 0.40 1.99 2.14; O 2.68 1.34 0.15; Zn 0.35 2.11 -2.12; O 2.21 -1.51 -1.42; Ga 3.05 -0.51 -0.08; O 0.09 3.09 -0.41; In 1.41 -0.54 -3.07; Zn -2.07 -1.97 1.96", "imaginary_wavenumber_cm⁻¹": 46}, "end": {"hydrogen_is": "H on metal", "hydrogen": [{"nearest_O_Å": 2.202, "its_metals": "Ga at 1.52 Å (3 O)", "Bader_charge_e": -0.34}]}, "end_over_the_start_eV": {"r²SCAN": 0.24, "HSE06": 0.23, "DD-PBE0": 0.24, "HISS": 0.26, "HSE06, relaxed": 0.24}, "barrier_eV": {"r²SCAN": 0.47, "HSE06": 0.52, "DD-PBE0": 0.54, "HISS": 0.69}, "barrier's_range_across_methods": {"eV": 0.22, "percent_of_their_mean": 39}, "zero-point_change_eV": -0.05, "other_saddles_that_slow_it": [{"over_r²SCAN's_highest_eV": {"r²SCAN": -0.02, "HSE06": -0.05, "DD-PBE0": -0.06, "HISS": -0.12}, "imaginary_wavenumber_cm⁻¹": 76, "zero-point_change_eV": -0.02, "prefactor_THz": {"100 °C": 13.0, "250 °C": 13.0, "400 °C": 13.0}}, {"over_r²SCAN's_highest_eV": {"r²SCAN": -0.04, "HSE06": -0.08, "DD-PBE0": -0.1, "HISS": -0.2}, "imaginary_wavenumber_cm⁻¹": 77, "zero-point_change_eV": -0.02, "prefactor_THz": {"100 °C": 16.0, "250 °C": 16.0, "400 °C": 16.0}}, {"over_r²SCAN's_highest_eV": {"r²SCAN": -0.12, "HSE06": -0.13, "DD-PBE0": -0.14, "HISS": -0.24}, "imaginary_wavenumber_cm⁻¹": 77, "zero-point_change_eV": -0.03, "prefactor_THz": {"100 °C": 8.4, "250 °C": 7.6, "400 °C": 7.2}}], "rates": {"100 °C": {"prefactor_THz": 39.0, "log10_of_the_rate_per_second": {"r²SCAN": 6.7, "HSE06": 6.3, "DD-PBE0": 6.0, "HISS": 4.3}, "range_in_decades": 2.4, "H's_rate_over_D's": 1.0}, "250 °C": {"prefactor_THz": 33.0, "log10_of_the_rate_per_second": {"r²SCAN": 8.4, "HSE06": 8.2, "DD-PBE0": 7.9, "HISS": 6.8}, "range_in_decades": 1.6, "H's_rate_over_D's": 1.0}, "400 °C": {"prefactor_THz": 31.0, "log10_of_the_rate_per_second": {"r²SCAN": 9.3, "HSE06": 9.1, "DD-PBE0": 9.0, "HISS": 8.2}, "range_in_decades": 1.1, "H's_rate_over_D's": 1.0}}, "notes": ["At the saddle, a run in relaxed HSE06 failed.", "Its rates, and H's over D's (in r²SCAN), count the other saddles given too, while the barrier and the prefactor beside them are those of r²SCAN's highest alone. A height over it is from single points at both saddles, as the search left them, with spin tested only at a narrow gap."]}, {"hop": "H moves among the metals", "saddles_on_the_way": 1, "H_moves_Å": [1.91], "film's_change": {"furthest_move": "O by 1.31 Å", "move_over_0.5_Å": "4 O and 3 Zn", "bonds_broken": "2 Ga–O and 2 Zn–O", "bonds_made": "2 In–O, 1 Ga–O and 2 Zn–O"}, "saddle": {"its_unstable_mode_moves_most": "H", "hydrogen": [{"nearest_O_Å": 2.284, "its_metals": "Ga at 1.64 Å (4 O), Zn at 1.77 Å (3 O)", "Bader_charge_e": -0.44}], "atoms_within_3.5_Å_of_the_moving_H_xyz": "H 0.00 0.00 0.00; Ga 0.12 0.30 -1.60; Zn -0.74 -0.67 1.46; O 1.53 -1.44 -0.90; O -0.90 1.89 -1.03; Ga 2.19 -1.05 0.78; O 1.03 -0.82 2.24; O -2.31 0.43 1.28; O -2.33 -1.23 -0.87; Zn -2.59 0.77 -0.66; Zn 0.38 2.83 0.04; O 1.41 1.24 -2.44; O -1.03 -0.14 -3.00; Ga 0.83 -3.10 -1.23; O 3.39 0.29 0.59", "imaginary_wavenumber_cm⁻¹": 118}, "end": {"hydrogen_is": "H on metal", "hydrogen": [{"nearest_O_Å": 2.347, "its_metals": "Ga at 1.58 Å (3 O), Zn at 2.03 Å (3 O)", "Bader_charge_e": -0.42}]}, "end_over_the_start_eV": {"r²SCAN": 0.4, "HSE06": 0.32, "DD-PBE0": 0.3, "HISS": 0.15, "HSE06, relaxed": 0.32}, "barrier_eV": {"r²SCAN": 0.69, "HSE06": 0.69, "DD-PBE0": 0.7, "HISS": 0.69, "HSE06, relaxed": 0.69}, "barrier's_range_across_methods": {"eV": 0.01, "percent_of_their_mean": 1}, "zero-point_change_eV": 0.01, "rates": {"100 °C": {"prefactor_THz": 3.1, "log10_of_the_rate_per_second": {"r²SCAN": 3.1, "HSE06": 3.1, "DD-PBE0": 3.1, "HISS": 3.2, "HSE06, relaxed": 3.1}, "range_in_decades": 0.1, "H's_rate_over_D's": 1.0}, "250 °C": {"prefactor_THz": 3.6, "log10_of_the_rate_per_second": {"r²SCAN": 5.9, "HSE06": 5.9, "DD-PBE0": 5.8, "HISS": 5.9, "HSE06, relaxed": 5.9}, "range_in_decades": 0.1, "H's_rate_over_D's": 1.0}, "400 °C": {"prefactor_THz": 3.8, "log10_of_the_rate_per_second": {"r²SCAN": 7.4, "HSE06": 7.4, "DD-PBE0": 7.4, "HISS": 7.4, "HSE06, relaxed": 7.4}, "range_in_decades": 0.1, "H's_rate_over_D's": 1.0}}}]}], "note_on_the_runs": "A run of rough relaxations has up to four, with the time of all and the steps of the longest.", "run_times": ["rough r²SCAN relaxations of a search, in our DFT code, 12 runs (169 atoms): 80 to 574 s each on 8 vCPUs (AMD EPYC).", "rough r²SCAN bands, with their saddles and descents, in our DFT code, 74 runs (169 atoms): 120 to 1,962 s each on 8 vCPUs (AMD EPYC, Intel Xeon).", "r²SCAN saddle search and single point, in our DFT code, 6 runs (169 atoms): 173 to 516 s each on 8 vCPUs (AMD EPYC, Intel Xeon).", "single points in HSE06, DD-PBE0, HISS, with the search for lower states, in our DFT code, 10 runs (169 atoms): 37 to 63 s each on one H200.", "HSE06 saddle search and single point, in our DFT code, 4 runs (169 atoms): 28 to 30 s each on one H200.", "r²SCAN relaxation and single point, in our DFT code, 5 runs (169 atoms): 262 to 320 s each on 8 vCPUs (AMD EPYC).", "HSE06 relaxation and single point, in our DFT code, 5 runs (169 atoms): 20 to 27 s each on one H200.", "the whole cell's rough r²SCAN force constants, by finite differences, in our DFT code, 7 runs (169 atoms): 171 to 206 s each on one H200.", "the whole cell's rough r²SCAN force constants, by finite differences, in our DFT code, 5 runs (169 atoms): 186 to 222 s each on one H100.", "single points in r²SCAN, HSE06, DD-PBE0, HISS, with the search for lower states, in our DFT code, 7 runs (169 atoms): 42 to 77 s each on one H100."]}